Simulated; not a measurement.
{"formula": "Na2MnSe2S", "space_group": "C2/m", "property": "magnetic ground state among collinear orders", "method": {"name": "r²SCAN", "program": "dft", "known_error": "On insulators without a U in our tests, it told rightly whether a magnet has a net moment or is an antiferromagnet in 124 of 135, missed measured ordered moments by 0.4 μB on average, and gave an order to 9 of 22 that really have none. Its competing phases and elements may have used any of our builds. Put on one zero, their energies agreed within 0.13 meV per atom in nine of ten, but about one magnetic run in fifty ended in another state."}, "notes": ["The moments are spins alone, and a site's is that within a sphere whose radius is about 0.4 of its atom's shortest bond."], "caution": "Some of these results are doubtful; see the notes after them.", "values": {"magnetic_order": "antiferromagnetic", "kind_of_order_is_decided_in_this_method": true, "net_moment_μB_per_formula_unit": 0.0, "site_moments_μB": {"Mn": [3.2, -3.2]}, "list_of_orders": [{"order": "the ground state's order (spins opposed in all of the Mn–Mn pairs at 3.64 Å, all at 3.90 Å, all at 6.98 Å and none at 7.01 Å)", "energy_meV_per_magnetic_atom": -5.1}, {"order": "spins opposed in all of the Mn–Mn pairs at 3.64 Å, all at 3.90 Å, none at 6.98 Å and all at 7.01 Å", "energy_meV_per_magnetic_atom": -4.4}, {"order": "parallel spins", "energy_meV_per_magnetic_atom": 0}, {"order": "spins opposed in none of the Mn–Mn pairs at 3.64 Å, none at 3.90 Å, all at 6.98 Å and all at 7.01 Å", "energy_meV_per_magnetic_atom": 0.9}]}, "structure": {"cell": {"a": 6.617, "b": 11.357, "c": 7.004, "beta": 108.69}, "sites": [["Na", "2a", 0, 0, 0], ["Na", "2d", 0, 0.5, 0.5], ["Na", "4g", 0, 0.3536, 0], ["Mn", "4h", 0, 0.1599, 0.5], ["Se", "8j", 0.2422, 0.1905, 0.2907], ["S", "4i", 0.1886, 0, 0.7028]], "relaxed_in": "r²SCAN", "starting_structure": "a calculated one from the Open Quantum Materials Database"}, "ground_state": {"method": "r²SCAN", "program": "dft", "energy_above_hull_meV_per_atom": 30}, "notes_on_the_results": {"notes": ["By their coarse meshes of k-points, the list's energies can be several meV off.", "Spins are opposed in all of the Mn–Mn pairs at 3.63 Å and in all at 3.89 Å.", "This is the lowest state found from 12 collinear starts. The list's distances and energies, per Mn, are from rougher runs with fewer k-points, on the structure relaxed from parallel spins. With the two compared states relaxed and with the full k-points, this state lies 7.0 meV per Mn below parallel spins. The list leaves out further states, from +4.8 up.", "Without a U, the gap in r²SCAN of a compound with moments on an open d shell can be several times too narrow."]}}